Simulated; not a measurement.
{"formula": "Sc6RhBi2", "space_group": "P-62m", "property": "magnetic ground state among collinear orders", "method": {"name": "r²SCAN", "program": "our DFT code", "known_error": "On metals with no moment on V to Ni or in an f shell in our tests, it told rightly whether a magnet has a net moment or is an antiferromagnet in 4 of 7, gave moments to 7 of 18 that have no magnetic order, and made weak magnets' moments several times too large. Its competing phases and elements may have used any of our builds. Put on one zero, their energies agreed within 0.13 meV per atom in nine of ten, but about one magnetic run in fifty ended in another state."}, "notes": ["The moments are spins alone, and a site's is that within a sphere whose radius is about 0.4 of its atom's shortest bond.", "A label such as Sc1 counts that element's sites, in the structure's order.", "The values with spin–orbit coupling rest on a further run, with no atom moved and the spins started along c. All the others leave it out.", "The polarisation is averaged over about 0.1 eV."], "caution": "Some of these results are doubtful; see the notes after them.", "structure": {"cell": {"a": 7.816, "c": 3.955}, "sites": [["Sc", "3f", 0.39, 0, 0], ["Sc", "3g", 0.7646, 0, 0.5], ["Rh", "1a", 0, 0, 0], ["Bi", "2d", "1/3", "2/3", 0.5]], "relaxed_in": "r²SCAN", "starting_structure": "a calculated one from the Open Quantum Materials Database"}, "values": {"magnetic_order": "ferromagnetic", "kind_of_order_is_decided_in_this_method": true, "net_moment_μB_per_formula_unit": 3.26, "magnetisation_T": 0.18, "site_moments_μB": {"Sc1": 0.35, "Sc2": 0.23, "Rh": 0.16}, "spin_polarisation_at_fermi_level_percent": 18, "with_spin_orbit": {"sizes_of_spin_moments_μB": {"Sc": {"from": 0.22, "to": 0.35}, "Rh": 0.16}, "net_spin_moment_μB_per_formula_unit": 3.28}, "without_it_on_the_same_k_points": {"sizes_of_spin_moments_μB": {"Sc": {"from": 0.22, "to": 0.35}, "Rh": 0.16}, "net_spin_moment_μB_per_formula_unit": 3.27}, "list_of_orders": [{"order": "parallel spins", "energy_meV_per_magnetic_atom": 0}, {"order": "no moments", "energy_meV_per_magnetic_atom": 22}]}, "ground_state": {"method": "r²SCAN", "program": "our DFT code", "energy_above_hull_meV_per_atom": 10}, "repeats": [{"of": "relaxation and ground state", "report": ["VASP relaxed Sc₆RhBi₂ again in r²SCAN, from our DFT code's structure but with its own starting spins, with VASP's own PAW files and energies of the elements. Our DFT code's values are in brackets.", "It has space group P-62m, with a = 7.821 Å (7.816 Å), c = 3.949 Å (3.955 Å), and no atom shifted by more than 0.003 Å within the cell.", "Formation energy: −0.677 eV per atom (−0.677).", "Volume: 23.24 Å³ per atom (23.25).", "Gap: 0.00 eV (0.00).", "Net moment: 3.33 μB per formula unit (3.26).", "Largest site moment: 0.35 μB (0.35).", "Magnetism: ferromagnetic, with a net moment of 3.33 μB per formula unit (μ₀M = 0.186 T). The moments within atomic spheres, whose radii are about 0.4 of each atom's shortest bond and so grow with it, are Sc1 0.35, Sc2 0.23, Rh 0.16 μB. DFT often gives a metal weak moments that the real one lacks, so these may not be real.", "No state is clearly lower than this one, of those found from 23 collinear starts. On the structure relaxed from parallel spins, rougher runs with fewer k-points give the states these energies in meV per Sc, by the share of Sc1–Sc2 pairs that are opposed: parallel, 0; parallel (0.3 μB on only half of the Sc and 0.1 μB on Rh), +9.3; parallel (0.2 μB on only half of the Sc and 0.1 μB on Rh), +9.3; all at 3.53 Å (0.2 μB on only 2/3 of the Sc and 0.1 μB on Rh), +9.5. The list leaves out the state without moments, which lies at +22."], "run_times": {"this_calculation": ["VASP, r²SCAN single point, 18 runs (9 atoms, light settings): from 3.5 min (128 k-points) to 71 min (128 k-points, spin-polarised) on 4 vCPUs, summing to 5.9 h.", "VASP, r²SCAN single point, 8 runs (spin-polarised): from 6.0 min to 44 min (both of those: 9 atoms, 128 k-points, light settings) on 16 vCPUs, summing to 1.8 h.", "The learned potential PET-OMat, finite-difference Hessian to precondition DFT's relaxation, 3 runs (9 atoms): 7 to 12 s each on 4 vCPUs (AMD EPYC), summing to 29 s.", "VASP, r²SCAN relaxation, 3 runs (9 atoms, spin-polarised, 3 steps): from 15 min (120 k-points) to 50 min (128 k-points) on 16 vCPUs (AMD EPYC), summing to 80 min.", "VASP, r²SCAN single point with band energies (9 atoms, 250 k-points, bands at 80 k-points, spin-polarised): 16 min on 16 vCPUs (AMD EPYC).", "Together these used 78 vCPU-hours."]}}], "notes_on_the_results": {"notes": ["By their coarse meshes of k-points, the list's energies can be several meV off.", "DFT often gives a metal weak moments that the real one lacks, so this one's may not be real.", "This is the lowest state found from seven collinear starts. The list's distances and energies, per Sc, are from rougher runs with fewer k-points, on the structure relaxed from parallel spins. With the two compared states relaxed and with the full k-points, the best other state lies 20 meV per Sc higher."]}}